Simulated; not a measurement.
{"step": "Ru(chd)* → Ru(cyclo[CH2CHCHCHCHCH])* + H*", "abbreviations": {"chd": "1,3-cyclohexadiene, C6H8"}, "face": "RuAl(110)", "about": "Part of a network of reactions for the thermal atomic layer deposition of RuAl on itself. The slab was cut from the crystal at rev-vdW-DF2's lattice (a = 2.993 Å), and is 6.3 Å thick, with its lowest 50% of atoms held and Al and Ru outermost. In rev-vdW-DF2 its surface energy is 42% above that of the lowest face that was tried, (100), at chemical potentials midway between those of the film's equilibria with its two neighbouring solids. In rev-vdW-DF2's tests of this slab with Cl, CO and an adatom, a finer k-mesh than the energies' moved an energy of adsorption by up to 0.007 eV (0.4%), a wider cell (where the site was the same) by 0.01 eV (0.6%), and more held layers by 0.05 eV (2.7%), where the percentages are of those energies' mean size. The clean slab has no moment in rev-vdW-DF2, but r²SCAN+rVV10 has a magnetic state that is 1 meV an atom lower, which isn't used.", "method": "Plane-wave PAW DFT in our DFT code. rev-vdW-DF2 made the structures and vibrations, from starts that learned potentials proposed, and r²SCAN+rVV10, optB88-vdW and RPBE are single points on those structures. optB88-vdW is close kin to rev-vdW-DF2, so their agreement shows little, and RPBE has no dispersion, so it binds large fragments too weakly. A star marks what is adsorbed. Each fragment is alone in its cell on a clean face, where a film that grows is crowded and rough. Energies are electronic, with no zero-point energy unless they say so. The slab is Al32Ru32, with its lowest 32 atoms held, in a cell of 1.01 nm² by 25 Å, with a dipole correction. Its k-mesh is 2×2 shifted for structures and 3×3 for energies, which are extrapolated from a Gaussian smearing of 0.2 eV. Each energy had a search for lower electronic states. rev-vdW-DF2's also tested for a magnet, and the other methods have spin only where it found one. Wavenumbers are with the slab held still, so by the reduced mass the stretch of a bond to one of its atoms is too low, by up to about half where that atom is much the lighter. Reactants and products are each at their lowest found, and apart, from runs that aren't among those timed here. Atoms count as bonded within 1.22 times the sum of their covalent radii plus 0.1 Å, and hollows of different stacking aren't told apart.", "search": "The learned potential PET-MAD began 18 scans and 40 guesses with the bonds half made, and refined the lowest, which it also tried at 24 other places. Another learned potential climbed from 32 copies of the lowest tops. DFT tried 4 of the lowest paths, and a lower one may exist. Moves between sites and conformers are taken to be faster than the step. One calculator jumped between all these structures, which is the likely cause of any warning on its trajectory's energy.", "known_errors": ["Against 15 barriers of small molecules on Ru, Rh, Ir and NiAl, derived from measurements (three are those of functionals that match molecular beams, one of them RPBE), the mean absolute error was 0.41 eV (46% of the mean size) in rev-vdW-DF2, 0.50 (55%) in r²SCAN+rVV10, 0.35 (39%) in optB88-vdW and 0.16 (18%) in RPBE. On average rev-vdW-DF2 put the 7 from the gas 0.56 eV (77%) too low, the 5 splittings on the surface 0.29 eV (31%) too low and the 3 recombinations 0.28 eV (22%) too high. In rev-vdW-DF2, 29 differences between them of over 0.2 eV (0.87 on average) were 58% off, and 86% had the right sign. So rev-vdW-DF2 missed our pass mark (0.2 eV and 25%, with differences under 50% off and 85% right in sign). RPBE met it. Trends between faces are barely tested. No measured case had a halogen, a precursor or a large ligand, or was on Mo or a silicide.", "In all 26 whole reactions that were checked against tabulated enthalpies (of metal halides, carbonyls and RuO₄), all four methods put the way from the gaseous precursor to the film too far uphill, by a mean 1.6 to 1.9 eV a molecule (47% to 57% of the mean size). Their spread doesn't show this error, and how it's shared among the steps is unknown.", "A random 162 steps were searched again on PET-MAD alone, about three times as hard and from another seed. In rev-vdW-DF2 its top was over 0.1 eV lower (about 14% of a typical barrier) in 24, and that much higher in 11. Only 10 of the lower ones were converged saddles that lead to the products, and those were at most 0.5 eV lower.", "As a test of the program alone, VASP made r²SCAN+rVV10 single points on the same structures for 1099 steps of smaller fragments without spin. Its barriers differed from our DFT code's by a mean 0.004 eV (0.6% of their mean size), and by at most 0.03."], "outcome": "The top is a saddle that was converged on DFT's forces, with a negative curvature along its mode. DFT relaxations from its two sides gave the structures before and after it. Those could stop at 0.05 eV/Å, so either may be a shelf and no true minimum.", "top_above_the_reactants_eV": {"r²SCAN+rVV10": 0.4, "optB88-vdW": 0.5, "RPBE": 0.42}, "reaction_energy_eV": {"rev-vdW-DF2": -0.61, "r²SCAN+rVV10": -0.76, "optB88-vdW": -0.44, "RPBE": -0.02, "range": "0.74 eV, 162% of their mean size (0.32 eV without RPBE)", "signs": "too near zero to tell"}, "rates": {"about": "By transition-state theory, at kT/h over the highest in free energy of the top and the two sides, with no tunnelling, diffusion or count of equivalent paths. Where two fragments meet, a constant is per site, and is to be multiplied by both coverages. The adsorbate's atoms vibrate harmonically on a rigid slab, with imaginary modes and those under 50 cm⁻¹ raised to that, which understates the entropy of what is loosely bound.", "°C": [200, 300, 400], "forward": {"rev-vdW-DF2_zero_point_change_to_the_top_eV": -0.13, "rev-vdW-DF2_prefactor_over_the_top_at_300_°C_per_s": "5.5e+12", "log10_rate_constant_per_s": {"rev-vdW-DF2": [9.7, 10.3, 10.7], "r²SCAN+rVV10": [9.8, 10.3, 10.8], "optB88-vdW": [8.8, 9.5, 10.1], "RPBE": [9.7, 10.2, 10.7], "range": [1.0, 0.8, 0.7], "range_without_RPBE": [1.0, 0.8, 0.7]}}, "backward": {"rev-vdW-DF2_zero_point_change_to_the_top_eV": 0.06, "rev-vdW-DF2_prefactor_over_the_top_at_300_°C_per_s": "1.6e+14", "log10_rate_constant_per_s": {"rev-vdW-DF2": [2.6, 4.7, 6.1], "r²SCAN+rVV10": [1.0, 3.4, 5.0], "optB88-vdW": [3.5, 5.4, 6.7], "RPBE": [8.8, 9.8, 10.5], "range": [7.8, 6.4, 5.5], "range_without_RPBE": [2.5, 2.0, 1.7]}}}, "in_rev-vdW-DF2": {"apart": {"Ru(chd)*": "Ru to 2 Al and 2 Ru", "Ru(cyclo[CH2CHCHCHCHCH])*": "Ru to 2 Al and 2 Ru; C to 1 Ru (×4)", "H*": "H to 2 Ru"}, "along_the_path": {"before": {"eV_against_the_top_on_the_structures_mesh": -0.43, "parting_C8–H9_Å": 1.1, "bonded": "Ru to 2 Al and 2 Ru"}, "top": {"eV_against_the_top_on_the_structures_mesh": 0.0, "parting_C8–H9_Å": 1.48, "bonded": "Ru to 2 Al and 2 Ru"}, "after": {"eV_against_the_top_on_the_structures_mesh": -0.58, "parting_C8–H9_Å": 2.67, "bonded": "Ru to 2 Al and 2 Ru; H to 1 Ru"}}, "at_the_top": {"bonds_to_the_slab_Å": {"Ru1–Ru(s)": [2.46, 2.48], "Ru1–Al(s)": [2.76, 2.8]}, "own_bonds_Å": {"Ru1–C2": 2.25, "Ru1–C4": 2.23, "C2–C4": 1.42, "Ru1–C6": 2.2, "C4–C6": 1.43, "Ru1–C8": 2.29, "C6–C8": 1.45, "Ru1–H9": 1.73, "C8–C11": 1.52, "Ru1–C14": 2.23, "C2–C14": 1.42, "C11–C14": 1.52}, "bader_charge_e": -0.1, "bader_charges_e": {"Ru1": -0.01, "C2": -0.08, "C4": -0.09, "C6": -0.1, "C8": -0.06, "C11": 0.08, "C14": -0.1}, "work_function_eV": {"clean": 4.91, "with_it": 3.8}, "d_band_centre_of_the_bonded_atoms_when_clean_eV": -0.83, "largest_move_of_a_slab_atom_Å": 0.1, "wavenumbers_cm-1": "799i 33 49 60 98 109 139 275 319 335 354 438 544 547 582 701 784 828 864 869 893 910 940 982 1020 1059 1065 1118 1123 1165 1275 1302 1365 1398 1428 1430 1463 1669 2877 2981 3024 3053 3079 3082 3104", "structure_Å": "Ru1 0.00 0.00 1.86; C2 -0.54 -1.41 3.52; H3 -1.09 -2.33 3.31; C4 -1.26 -0.19 3.70; H5 -2.35 -0.18 3.71; C6 -0.53 1.04 3.73; H7 -1.07 1.98 3.71; C8 0.92 1.02 3.69; H9 1.30 1.06 2.26; H10 1.41 1.99 3.86; C11 1.62 -0.25 4.15; H12 1.62 -0.37 5.25; H13 2.66 -0.23 3.82; C14 0.87 -1.35 3.42; H15 1.41 -2.25 3.14; Al(s) 1.74 -1.18 0.08; Al(s) -1.72 1.30 0.07; Ru(s) 0.91 1.34 -0.02; Ru(s) -0.92 -1.24 -0.05"}}, "doubts": ["Some of these results are doubtful; see the notes after them."], "notes_on_the_results": {"doubts": ["Ru(cyclo[CH2CHCHCHCHCH])* has a ring that lies on the slab, and holds its Ru by only one carbon, so it's well on the way to splitting."]}, "run_times": ["a search for a fragment's poses with the learned potential PET-MAD (79 atoms): 493 s on 16 vCPUs (AMD EPYC).", "a search for a step's saddles with the learned potential PET-MAD (79 atoms): 1,343 s on 16 vCPUs (Intel Xeon).", "rev-vdW-DF2 search for a saddle and its ends in our DFT code, with the learned potential PET-MAD choosing the steps, 2 runs (79 atoms): 1,092 to 1,234 s each on 16 vCPUs (Intel Xeon).", "rev-vdW-DF2 relaxation of a slab in our DFT code (64 atoms): 22 s on 16 vCPUs (AMD EPYC).", "rev-vdW-DF2 single point on a slab in our DFT code, with a search for lower electronic states, 3 runs (64 to 79 atoms): 15 to 615 s each on 16 vCPUs (AMD EPYC, Intel Xeon).", "r²SCAN+rVV10 single point on a slab in our DFT code, with a search for lower electronic states, 2 runs (64 to 79 atoms): 202 to 226 s each on 16 vCPUs (Intel Xeon).", "optB88-vdW single point on a slab in our DFT code, with a search for lower electronic states, 2 runs (64 to 79 atoms): 29 to 70 s each on 16 vCPUs (AMD EPYC, Intel Xeon).", "RPBE single point on a slab in our DFT code, with a search for lower electronic states, 2 runs (64 to 79 atoms): 24 to 29 s each on 16 vCPUs (AMD EPYC).", "searches for saddles and their ends with a learned potential, and not DFT (79 atoms): 33 s on one shared H100.", "rev-vdW-DF2 force constants of an adsorbate by finite differences in our DFT code, 3 runs (79 atoms): 369 to 907 s each on 16 vCPUs (AMD EPYC, Intel Xeon)."]}